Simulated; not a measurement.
{"formula": "Rb2TlSbF6", "space_group": "R3", "property": "band gap", "method": {"name": "HSE06, without phonons or spin–orbit coupling, but for the values that name the coupling", "program": "dft", "known_error": "In our tests on ten halides of Tl or Pb, HSE06 without spin–orbit coupling missed the measured gap by 0.3 eV on average, either way."}, "notes": ["The change that spin–orbit coupling makes to the gap is from HSE06 made self-consistent with it.", "In our tests on five halides of Tl or Pb, HSE06's gap with the coupling was 0.4 to 1.0 eV narrower than the measured one.", "Coordinates of k are in the reciprocal axes of the conventional cell."], "structure": {"cell": {"a": 6.858, "c": 15.171}, "sites": [["Rb", "3a", 0, 0, 0], ["Rb", "3a", 0, 0, 0.4966], ["Tl", "3a", 0, 0, 0.2558], ["Sb", "3a", 0, 0, 0.7445], ["F", "9b", 0.0286, 0.4092, 0.0311], ["F", "9b", 0.0392, 0.7989, 0.8307]], "relaxed_in": "r²SCAN", "starting_structure": "a calculated one from the Open Quantum Materials Database"}, "values": {"band_gap_eV": 4.98, "gap_type": "indirect", "valence_top_at": "Γ", "conduction_bottom_at": "zone-boundary point k = (0, 0.5, 1)", "least_direct_gap_eV": 5.35, "least_direct_gap_at": "zone-boundary point k = (0, 0.5, 1)", "band_gap_with_spin_orbit_eV": 4.82, "least_direct_gap_with_spin_orbit_eV": 5.02}, "ground_state": {"method": "r²SCAN", "program": "dft", "energy_above_hull_meV_per_atom": 62, "band_gap_eV": 4.29, "band_gap_with_spin_orbit_eV": 4.1, "magnetic_order": "none"}, "run_times": {"this_property": ["HSE06 single point with band energies, 2 runs (10 atoms, 3×3×3 k-mesh): 11 s (bands at 2 k-points) and 22 s (bands at 3 k-points) on 16 vCPUs (Intel Xeon).", "HSE06+SOC single point with band energies (10 atoms, 3×3×3 k-mesh, bands at 3 k-points): 2.0 min on 16 vCPUs (Intel Xeon).", "Together these used 41 vCPU-minutes."]}}